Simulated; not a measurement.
{"formula": "RbHgAuSe2", "space_group": "P2/c", "property": "band gap", "method": {"name": "HSE06, without phonons or spin–orbit coupling, but for the values that name the coupling", "program": "dft", "known_error": "In our tests on 150 semiconductors to which it gave 1 to 4 eV, HSE06 missed the measured gap by 0.3 eV on average, and was up to about 1 eV too narrow in ionic ones."}, "notes": ["HSE06's band edges were sought on its k-mesh, at points where the ground state's bands lie at or near their edges, and where its own levels pointed to a narrower gap. So a place that symmetry doesn't fix is usually taken from those bands, and is only rough.", "The change that spin–orbit coupling makes to the gap is from HSE06 made self-consistent with it.", "Coordinates of k are in the reciprocal axes of the conventional cell."], "structure": {"cell": {"a": 7.13, "b": 6.034, "c": 7.304, "beta": 107.99}, "sites": [["Rb", "2e", 0, 0.2885, 0.25], ["Hg", "2f", 0.5, 0.0153, 0.25], ["Au", "2b", 0.5, 0.5, 0], ["Se", "4g", 0.2612, 0.2028, 0.9265]], "relaxed_in": "r²SCAN+rVV10", "starting_structure": "a calculated one from the Alexandria database"}, "values": {"band_gap_eV": 1.94, "gap_type": "indirect", "valence_top_at": "zone-boundary point k = (0.5, 0.5, 0)", "conduction_bottom_at": "Γ", "least_direct_gap_eV": 2.54, "least_direct_gap_at": "near k = (0.59, 0.5, −0.34)", "band_gap_with_spin_orbit_eV": 1.91, "least_direct_gap_with_spin_orbit_eV": 2.51}, "ground_state": {"method": "r²SCAN+rVV10", "program": "dft", "energy_above_hull_meV_per_atom": 25, "band_gap_eV": 1.41, "band_gap_with_spin_orbit_eV": 1.39, "magnetic_order": "none"}, "run_times": {"this_property": ["HSE06 single point with band energies, 2 runs (10 atoms): 18 s (18 k-points, bands at 2 k-points) and 70 s (75 k-points, bands at 8 k-points) on 16 vCPUs (Intel Xeon).", "HSE06+SOC single point with band energies (10 atoms, 18 k-points, bands at 2 k-points): 93 s on 32 vCPUs (Intel Xeon).", "Together these used 73 vCPU-minutes."]}}